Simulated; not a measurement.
{"formula": "Zr2ZnSb", "space_group": "P2_1/m", "property": "plasma frequency and Fermi velocity", "method": {"name": "r²SCAN", "program": "The DFT code and BoltzTraP2 26.3.1", "known_error": "In our tests on 28 metals, its plasma frequencies missed the measured ones by 13% in the median and were mostly too high, most of all in the magnets Fe and FeSn, at 1.7 and 2.6 times the measured."}, "notes": ["BoltzTraP2 interpolated the bands from 352 irreducible k-points. The sums over the Fermi surface are at 300 K, without spin–orbit coupling. The plasma frequency is Drude's, unscreened. All electrons are taken to have one mean free path λ, which isn't calculated. Correlations that make electrons heavier are left out."], "structure": {"cell": {"a": 5.628, "b": 3.976, "c": 7.919, "beta": 110.63}, "sites": [["Zr", "2e", 0.2007, 0.25, 0.4333], ["Zr", "2e", 0.2159, 0.25, 0.9221], ["Zn", "2e", 0.6831, 0.25, 0.2949], ["Sb", "2e", 0.6613, 0.25, 0.7881]], "relaxed_in": "r²SCAN", "starting_structure": "a calculated one from the Alexandria database"}, "values": {"plasma_frequency_eV": 3.38, "rms_fermi_velocity_1e5_m_per_s": 4.25, "resistivity_times_mean_free_path_1e-16_ohm_m2": 19.3, "lowest_plasma_frequency_eV": 2.44, "highest_plasma_frequency_eV": 4.32, "resistivity_times_mean_free_path_along_best_axis_1e-16_ohm_m2": 11.8, "resistivity_times_mean_free_path_along_worst_axis_1e-16_ohm_m2": 35.1}, "ground_state": {"method": "r²SCAN", "program": "dft", "energy_above_hull_meV_per_atom": 85, "magnetic_order": "none"}, "notes_on_the_results": {"notes": ["The plasma frequency is 4.32 eV along b, 3.09 at 2° from the normal to the bc plane and 2.44 at 2° from c, with a root mean square of 3.38. On their own k-mesh, these sums have 0.50 states per eV and atom at the Fermi level.", "The resistivity times λ is 11.8 × 10⁻¹⁶ Ω m² along b, 23.5 at 4° from the normal to the bc plane and 35.1 at 4° from c, with a harmonic mean of 19.3."]}, "run_times": {"this_property": ["r²SCAN single point with band energies, 3 runs (8 atoms, 270 k-points): from 10 s (bands at 352 k-points) to 18 s (bands at 320 k-points) on 16 vCPUs (Intel Xeon), summing to 39 s.", "BoltzTraP2, band interpolation and Boltzmann transport, 2 runs (8 atoms, 5 bands): 3 s (143 irreducible k-points) and 3 s (352 irreducible k-points) on 4 vCPUs (AMD EPYC).", "Together these used 11 vCPU-minutes."]}}